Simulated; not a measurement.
{"formula": "BiPO4", "space_group": "P2_1/m", "property": "doping limits", "method": {"name": "r²SCAN supercells of the charged native defects, at one k-point, corrected for their size, and set against HSE06's band edges", "program": "VASP 6.6.1, with our DFT code for the band edges and the permittivity, and pydefect 0.10.1 for the correction", "known_error": "Where two crystals' limits differed by 0.75 eV or more, the one with the lower value had reached the higher measured carrier density in 26 of 26 p-type pairs, mostly against three oxides, and 36 of 47 n-type ones, and in wide gaps the limits can be too hopeful by 0.7 eV or more."}, "notes": ["The limits are from vacancies of Bi, P and O; the vacancy of a whole PO₄ ion; interstitial Bi, P and O; the antisites O on Bi, O on P, Bi on O, P on O and P on Bi. Net charges are in brackets, with any spin. With its electrons paired, each is taken at its usual charges, or, if it has none, at growing charges of both signs, up to one that is too great for it, and beyond 4 only as far as its ions' full charges lead. Unpaired electrons are tried where one of those states has a level for them. A listed state needn't be the defect's stable one anywhere in the gap, and at a high charge may include carriers that the host traps beside it. No molecular ion was calculated as an interstitial. The supercell has 48 atoms, and its images lie 9.5 Å apart. There, at one mean-value k-point, away from Γ, VASP relaxed 139 defect structures with PBEsol, and then, with r²SCAN, each defect's best at each charge that it held. A relaxation stops, often at its first step in the second functional, once it is predicted to gain under 4 meV more in the first or 8 meV in the second, and that gain is counted. One that runs out of steps may have up to 50 meV left. The size correction (after Kumagai and Oba) uses a static permittivity of 9 to 33 by axis.", "A limit is the Fermi level at which the first of these native defects costs nothing, and says nothing of whether a dopant dissolves or is shallow.", "The remaining notes are on the crystal's structure and ground state.", "With spin–orbit coupling a gap in r²SCAN is usually too narrow, so it needn't be nearer the real one than the gap without."], "caution": "The crystal's structure or ground state is in some doubt; see the notes after the results.", "structure": {"cell": {"a": 4.729, "b": 7.105, "c": 4.883, "beta": 96.7}, "sites": [["Bi", "2e", 0.1627, 0.25, 0.1398], ["P", "2e", 0.6933, 0.25, 0.6259], ["O", "2e", 0.3675, 0.25, 0.605], ["O", "2e", 0.7639, 0.25, 0.324], ["O", "4f", 0.1741, 0.5801, 0.2094]], "relaxed_in": "r²SCAN", "starting_structure": "a calculated one from the Materials Project"}, "values": {"host_band_gap_eV": 5.29, "p_type_limit_above_valence_band_eV": null, "n_type_limit_below_conduction_band_eV": null, "growth_for_these_limits": "the best for each doping"}, "ground_state": {"method": "r²SCAN", "program": "our DFT code", "energy_above_hull_meV_per_atom": 0, "magnetic_order": "none"}, "notes_on_the_results": {"notes": ["Aligned by the mean electrostatic potential, HSE06's valence-band top lies 0.56 eV below r²SCAN's, and its conduction-band bottom 0.22 eV above r²SCAN's, whose gap is 4.51 eV with the supercell's settings. These values leave out spin–orbit coupling, which narrows the ground state's gap by 0.65 eV. HSE06 can make a gap this wide too narrow, and both limits too hopeful. In our tests the limits were up to 0.7 eV too hopeful in main-group oxides and nitrides, and the gaps fell shortest in salts, while those of titanates and a tantalate were about right. The chemical potentials are bounded by the crystal's competing phases, calculated in our DFT code with r²SCAN at 0 K, and by O₂ at 1000 K and 1 bar, with free energies from CODATA and the NIST-JANAF tables. Any lower form of its own formula is ignored.", "p-type limit: not settled, since the whole cell rearranged around one form of interstitial P (5+), which might pin first. The structures that did settle put it at 0.96 eV or more, counted from the valence-band top into the gap. With the Fermi level at that value, the PO₄ vacancy (3+) costs nothing. This is with chemical potentials, counted from the elements at 0 K, of −2.98 eV for Bi, −5.16 eV for P and −1.10 eV for O, in equilibrium with O₂ gas at 1000 K and 1 bar and solid Bi₂P₄O₁₃ from the Materials Project.", "In that growth, with the Fermi level at the valence-band top, the formation energies, in the order in which the donors would pin it, are −2.87 eV for the PO₄ vacancy (3+), −1.83 eV for the O vacancy (2+), −3.41 eV for interstitial P (5+), −3.40 eV for Bi on O (5+), −1.43 eV for interstitial Bi (3+), −1.71 eV for Bi on O (4+, spin 1/2), −1.97 eV for P on O (5+), −1.47 eV for interstitial Bi (4+, spin 1/2), −1.22 eV for P on O (6+, spin 1/2), −0.29 eV for interstitial P (4+, spin 1/2), 0.13 eV for the PO₄ vacancy (2+, spin 1/2), 0.61 eV for Bi on O (3+), 0.92 eV for P on O (4+, spin 1/2), 1.04 eV for interstitial Bi (2+, spin 1/2), 2.36 eV for P on O (3+), 1.33 eV for the O vacancy (+, spin 1/2), 5.27 eV for O on P (3+, spin 1), 3.60 eV for Bi on O (2+, spin 1/2), 4.95 eV for P on Bi (2+), 5.28 eV for O on P (2+, spin 1/2), 5.45 eV for P on O (2+, spin 1/2), 4.11 eV for P on Bi (+, spin 1/2), 6.62 eV for Bi on O (+), 6.94 eV for O on P (+), 7.21 eV for O on Bi (+, spin 1) and 7.77 eV for P on O (+). Where a defect costs more at a greater charge, by these energies it never takes that charge with the Fermi level in the gap. For interstitial Bi (5+), a lower form of Bi on O (+), a lower form of P on O (+), P on O (7+) and a lower form of P on Bi (2+) there is only a rough estimate from PBEsol, by which each would pin the Fermi level later. Around the PO₄ vacancy (3+), its 6 nearest Bi (at first 3.15 to 3.77 Å away) move about 0.15 Å outwards, counted from where the ion's middle was.", "n-type limit: not settled, since the whole cell rearranged around one form of O on Bi (5−) and O on P (7−), which might pin first. The structures that did settle put it at 1.07 eV or more, counted from the conduction-band bottom into the gap. With the Fermi level at that value, the Bi vacancy (3−) costs nothing. This is with chemical potentials, counted from the elements at 0 K, of 0.00 eV for Bi, −0.19 eV for P and −3.09 eV for O, in equilibrium with elemental Bi and solid Bi₂P₄O₁₃ from the Materials Project.", "In that growth, with the Fermi level at the conduction-band bottom, the formation energies, in the order in which the acceptors would pin it, are −3.22 eV for the Bi vacancy (3−), −2.75 eV for the P vacancy (5−), −2.29 eV for O on Bi (5−), −0.77 eV for interstitial O (2−), 0.17 eV for O on Bi (4−, spin 1/2), 0.48 eV for the P vacancy (4−, spin 1/2), 0.72 eV for the Bi vacancy (2−, spin 1/2), 0.40 eV for P on O (−), 2.18 eV for O on P (5−), 2.23 eV for O on Bi (3−), 4.10 eV for O on P (4−, spin 1/2), 4.30 eV for O on Bi (2−, spin 1/2), 6.70 eV for O on P (3−), 2.41 eV for interstitial O (−, spin 1/2), 2.87 eV for Bi on O (−), 9.32 eV for O on P (2−, spin 1/2), 8.09 eV for O on Bi (−) and 13.17 eV for O on P (−, spin 1). For a lower form of O on P (5−), Bi on O (3−) and P on O (3−) there is only a rough estimate from PBEsol, by which each would pin the Fermi level later. Around the Bi vacancy (3−), its 6 nearest O (at first 2.18 to 2.50 Å away) move by up to 0.4 Å outwards.", "The PO₄ vacancy (4+), O on Bi (3+) and O on Bi (2+) are left out, since each doesn't hold that charge here, and takes electrons from the valence band or from distant atoms. The P vacancy (6−) and O on P (6−) are left out, since each doesn't hold that charge here, and gives electrons to the conduction band or to distant atoms. Whether a defect holds a charge was tested only in PBEsol or r²SCAN, so a state that is left out might be held with the Fermi level between r²SCAN's band edge and HSE06's. A hole or an electron in a wide orbital that is made of a band's own states is taken to move with that band's edge from r²SCAN to HSE06. The formation energies above include that change, which is 0.56 eV for O on P (3+, spin 1), 0.56 eV for P on O (6+, spin 1/2) and 1.12 eV for P on Bi (2+).", "The remaining notes are on the crystal's structure and ground state.", "The crystal's relaxation moved far from the starting structure.", "Without spin–orbit coupling, a wide gap in r²SCAN of an oxide of Bi is typically within about 10% of the measured edge of absorption."]}, "run_times": {"this_property": ["Our DFT code, r²SCAN single point (12 atoms, 60 k-points): 10 s on 4 vCPUs (Intel Xeon).", "Our DFT code, HSE06 single point with band energies (12 atoms, 45 k-points, bands at 8 k-points): 61 s on 16 vCPUs (AMD EPYC).", "Our DFT code, r²SCAN single point with band energies (12 atoms, 108 k-points, bands at 4 k-points): 9 s on 4 vCPUs (AMD EPYC).", "Our DFT code, r²SCAN DFPT Γ-point phonons, permittivity and Born charges with their ground state (12 atoms, 60 k-points, further k-points of its own for the field's response): 26 s on 16 vCPUs (AMD EPYC).", "pydefect, finite-size charge corrections, 187 runs: 2 to 4 s each on 4 vCPUs, summing to 6.7 min.", "Our DFT code, r²SCAN DFPT permittivity and Born charges with their ground state (12 atoms, 60 k-points, further k-points of its own for the field's response): 11 s on 16 vCPUs (AMD EPYC).", "Our DFT code, RPA@r²SCAN dielectric matrix at one q-point with its ground state (12 atoms, 4 k-points, 680 empty bands, 150 eV screening cutoff): 14 s on 16 vCPUs (AMD EPYC).", "Our DFT code, DD-RSH-CAM single point (12 atoms, 45 k-points): 36 s on 16 vCPUs (AMD EPYC).", "Our DFT code, DD-RSH-CAM's screened stand-in single point with band energies (12 atoms, 45 k-points, bands at 8 k-points): 72 s on 16 vCPUs (AMD EPYC).", "Its runs, timed or not, include those on the perfect crystal, and any on an element, but not those behind its hull of competing phases."]}}